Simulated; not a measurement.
{"formula": "MgPd8Au2", "space_group": "C2/m", "property": "band gap", "method": {"name": "HSE06, without phonons or spin–orbit coupling", "program": "dft", "known_error": "In our tests HSE06 closed several narrow gaps, of up to 0.3 eV, and an optical one of 0.75 eV. A zero can also be false where the real crystal has a lower symmetry."}, "caution": "The crystal's structure or ground state is in some doubt; see the notes after the results.", "structure": {"cell": {"a": 14.227, "b": 3.954, "c": 6.284, "beta": 105.85}, "sites": [["Mg", "2a", 0, 0, 0], ["Pd", "4i", 0.0884, 0, 0.4492], ["Pd", "4i", 0.1795, 0, 0.9096], ["Pd", "4i", 0.3665, 0, 0.824], ["Pd", "4i", 0.4558, 0, 0.2721], ["Au", "4i", 0.2742, 0, 0.361]], "relaxed_in": "r²SCAN", "starting_structure": "a calculated one from the Alexandria database"}, "values": {"band_gap_eV": 0.0}, "ground_state": {"method": "r²SCAN", "program": "dft", "energy_above_hull_meV_per_atom": 12, "band_gap_eV": 0.0, "band_gap_with_spin_orbit_eV": 0.0, "magnetic_order": "ferromagnetic", "kind_of_order_is_decided_in_this_method": false}, "notes_on_the_results": {"notes": ["Neither spin has a gap at the Fermi level in HSE06.", "The remaining notes are on the crystal's structure and ground state.", "The magnetic order is undecided, since the lowest states are too close to rank with confidence. DFT often gives a metal weak moments that the real one lacks, so this one's may not be real."]}, "run_times": {"this_property": ["HSE06 single point with band energies (11 atoms, 135 k-points, bands at 13 k-points, spin-polarised): 3.2 min on 16 vCPUs (AMD EPYC)."]}}